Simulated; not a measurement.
{"formula": "SmPO4", "space_group": "P6_422", "property": "elastic stiffness", "method": {"name": "r²SCAN, from the stresses under strains of about 1% with the atoms relaxed, at 0 K", "program": "our DFT code", "known_error": "In our tests of r²SCAN on semiconductors and insulators without moments, the bulk modulus was typically 6% from the measured one (167 crystals), and the shear modulus 4%, mostly too high (57)."}, "notes": ["The constants are the independent ones, in Voigt's notation, with x along a and y in the plane of a and b.", "The first three moduli are a polycrystal's, as Hill's means of Reuss's and Voigt's bounds, and they give the sound speeds and the Debye temperature. The hydrostatic bulk modulus is a single crystal's, in the limit of zero pressure. The minimum conductivity is Cahill's estimate of what vibrations alone would carry in the same solid fully disordered, at high temperature, and isn't the crystal's.", "An elastically stable crystal can still have unstable vibrations.", "With 4f held in the core, any softening from those electrons' order or their response to a strain is left out. In our tests on 19 such crystals of trivalent lanthanides, eight of them elements, the bulk modulus was typically 4% from the measured one.", "The remaining notes are on the crystal's structure and ground state.", "A real form can lie above another if it is made at high pressure or temperature. DFT can also misrank two forms, as r²SCAN puts rutile above anatase, and hcp Co above bcc.", "Sm is calculated as trivalent, with its 4f electrons held in the core, so their moment and levels are left out. Its PAW file is pslibrary's, regenerated with an added f projector that was set by agreement with VASP.", "Sm's empty 4f level may really lie below the conduction band, and narrow the gap.", "The gap in r²SCAN is usually too narrow, unless a real 4f level lies inside it."], "values": {"bulk_modulus_GPa": 111, "shear_modulus_GPa": 58.4, "young_modulus_GPa": 149, "poisson_ratio": 0.28, "elastically_stable": true, "elastic_constants_GPa": {"C11": 184, "C12": 65.3, "C13": 62.8, "C33": 259, "C44": 47.3}, "density_g_per_cm3": 4.53, "hydrostatic_bulk_modulus_GPa": 110, "bulk_modulus_bounds_GPa": [110, 112], "shear_modulus_bounds_GPa": [57.0, 59.9], "universal_anisotropy_index": 0.27, "bulk_over_shear_modulus": 1.9, "young_moduli_along_x_y_z_GPa": [154, 154, 227], "linear_compressibilities_along_x_y_z_per_TPa": [3.46, 3.46, 2.19], "longitudinal_sound_speed_km_per_s": 6.46, "transverse_sound_speed_km_per_s": 3.59, "mean_sound_speed_km_per_s": 4.0, "debye_temperature_K": 483, "minimum_lattice_thermal_conductivity_W_per_m_K": 1.2}, "measured": ["Measured on SmPO4 (P21/c): Young's modulus 160 GPa (polycrystal).", "Measured on SmPO4 (P21/c): bulk modulus 127 GPa (polycrystal).", "Measured on SmPO4 (P21/c): shear modulus 62 GPa (polycrystal)."], "structure": {"cell": {"a": 7.033, "c": 6.299}, "sites": [["Sm", "3c", 0.5, 0, 0], ["P", "3d", 0.5, 0, 0.5], ["O", "12k", 0.1382, 0.4454, 0.6832]], "relaxed_in": "r²SCAN", "starting_structure": "a measured one from the Crystallography Open Database"}, "ground_state": {"method": "r²SCAN", "program": "our DFT code", "energy_above_hull_meV_per_atom": 28, "magnetic_order_without_4f_moments": "none"}, "notes_on_the_results": {"notes": ["The remaining notes are on the crystal's structure and ground state.", "The crystal's relaxation began in space group P3_121 with 18 atoms in the primitive cell, and ended within 0.03 Å of the higher symmetry of space group P6_422.", "The crystal lies 28 meV per atom above another structure of this formula, a measured one (COD 9001651) in space group P2_1/c."]}, "run_times": {"this_property": ["Our DFT code, r²SCAN relaxation in a fixed cell for the elastic constants, 4 runs (18 atoms, 80 k-points): from 21 s to 24 s (both of those: 6 steps) on 16 vCPUs (AMD EPYC), summing to 90 s."]}}